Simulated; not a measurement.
{"material": "amorphous SiO₂/largely crystalline HfO₂ with an oxide layer of 50% Gd and 50% Zr", "family": "dipole layers between amorphous silica and largely crystalline hafnia", "design": {"dopant": "Gd", "codopant": "Zr", "share": 50}, "added_cations_1e14_per_cm2": {"Gd": 3.63, "Zr": 3.63}, "method": "Learned potentials made this structure. NEP89 quenched the two films, and PET-MAD relaxed them, and then, with every mass set to 25 u, melted the middle of the stack at 5000 K, held it at 3200 K for 4.5 ps, cooled it to 1400 K in 9 ps and then to 100 K, and relaxed it. r²SCAN in VASP at 420 eV (PAW, Γ point, dipole correction) then relaxed it for up to 12 steps, towards 0.12 eV/Å. Atoms tagged 0 stayed where the potentials put them, and those tagged 2 moved as one body. A threshold shift is the vacuum step of a blank, which is the same stack with a layer of HfO₂, less this stack's. The learned potential is poor for open 4f shells, so it melted Y in place of Gd, and only the DFT relaxation tells the two apart. There Gd is trivalent, with its 4f electrons held in the core, so their levels are left out of the gap. Our DFT code has no PAW file of Eu, Gd or Yb with 4f in the core, so VASP calculated these cells. The undoped ones are our DFT code's.", "check_against_measurements": "This method missed its check: for six elements, differences between mean shifts were 0.32 V off, where 0.25 was allowed and predicting no change gives 0.44. That supports a large change's direction, and not its size. The other quantities are unchecked. Measured with Gd alone, in other stacks: about −0.35 V from a cap of unknown dose, though +0.11 V without the gate's silicon overlayer (Caraveo-Frescas et al., Applied Physics Letters, 2012). No measured shift was compared for Zr.", "limits": "There is no silicon channel, gate metal or fixed charge, and the layer was put at the interface by hand. The potentials have no explicit long-range electrostatics. PET-MAD's energies favour large dipoles more than r²SCAN's do, so it probably exaggerates differences between layers. The slab's free faces can set its gap. The melt's height is fixed by an assumed volume for each oxide, which the added thickness mostly repeats.", "note": "This is one small glass. Its step scatters from glass to glass by 0.6 to 1.2 V, depending on the layer, so only the mean of many is a prediction. A state's shares are of its weight inside VASP's PAW spheres, and another division would give other shares.", "zero_of_the_shifts": "The blank only adds HfO₂ to HfO₂, which should shift nothing, yet its vacuum step lies 0.26 ± 0.05 V from that of the stack with no layer, for an unknown cause. So the zero of these shifts is unsure by about that much, and those from the blank were mostly more negative than the measured ones. This layer's mean shift is negative from the blank and positive from the stack with no layer, so the calculation doesn't show which way it moves a threshold.", "threshold_shift_of_all_cells_V": {"mean": -0.202, "standard_error": 0.063, "cells": 128, "mean_from_the_stack_with_no_layer": 0.063}, "r2SCAN": {"vacuum_step_hafnia_less_silica_eV": -1.112, "slab_gap_eV": 4.357, "highest_filled_state_shares": {"Si": 0.0, "O": 0.95, "Hf": 0.05, "Gd": 0.0, "Zr": 0.0}, "lowest_empty_state_shares": {"Si": 0.0, "O": 0.19, "Hf": 0.64, "Gd": 0.07, "Zr": 0.1}, "threshold_shift_V": -0.416, "largest_force_left_eV_per_angstrom": 0.16, "dopants": {"Gd": {"effective_coordination_number": 5.15, "oxygen_bond_angstrom": 2.285, "share_of_its_oxygens_on_Si": 0.16, "share_of_its_oxygens_on_Hf": 0.74}, "Zr": {"effective_coordination_number": 4.34, "oxygen_bond_angstrom": 2.016, "share_of_its_oxygens_on_Si": 0.44, "share_of_its_oxygens_on_Hf": 0.31}}, "Si_O_Si_bridges": 43, "oxygens_on_one_Si": 10, "O_O_bonds": 0}, "structure_from_the_learned_potentials": {"cell_angstrom": [10.5, 10.5, 29.0], "elements": "Si O O O O O O O O O Si O Si O O Si Si Si O O O O Si O O O O O Si O O Si O O O Si Si O O O O O O O O Si O Si O O Si Si Si O Si Si Si Si O O Si O O Si O O O Si O O Si O O O Hf Hf Hf O O Hf Hf O O O O Hf O O O Hf O O Hf O O O Hf O O Hf Hf Hf O Hf O O O O Hf O Hf O O O Hf Hf O O O O Hf O Hf O Hf O O O O Hf O O O O O O O Hf O O O O Hf Hf Gd O O O O Gd O Gd O O O Zr Zr O O O O O Zr Zr Gd O", "tags": "1011111110001011000010010010010011111100010010001011111110001100110001112112111111112222111212121212212112212222211121222121221212221121112112221111111111111111111111", "positions_angstrom": [[6.592, 4.05, 11.055], [1.604, 3.578, 8.459], [9.199, 1.539, 9.369], [2.946, 3.269, 10.742], [7.009, 5.388, 11.852], [8.029, 9.807, 9.832], [9.179, 1.622, 12.099], [5.8, 4.601, 9.777], [5.509, 9.446, 10.416], [5.848, 6.997, 8.822], [1.526, 3.075, 6.926], [8.261, 9.441, 5.195], [9.284, 2.414, 10.715], [1.726, 1.472, 6.861], [7.21, 7.915, 11.616], [0.902, 9.199, 11.796], [8.939, 3.014, 5.841], [4.393, 4.19, 6.868], [9.164, 0.213, 7.318], [5.529, 4.785, 5.81], [4.503, 1.328, 10.085], [5.599, 0.946, 6.023], [9.341, 0.075, 5.7], [9.921, 9.211, 12.477], [7.541, 5.536, 7.379], [2.897, 3.779, 6.262], [5.573, 6.131, 16.596], [0.413, 10.182, 5.438], [8.28, 0.438, 8.638], [1.852, 7.454, 9.124], [4.138, 5.215, 8.101], [7.196, 8.347, 5.827], [1.426, 5.325, 10.532], [6.933, 10.186, 12.488], [10.119, 0.298, 14.697], [3.07, 0.332, 13.442], [1.693, 9.058, 9.199], [5.551, 6.767, 14.123], [1.435, 9.415, 7.678], [3.192, 10.084, 5.79], [8.231, 4.339, 5.138], [0.232, 3.115, 10.68], [5.116, 2.912, 7.564], [6.744, 0.899, 8.353], [8.287, 6.601, 9.658], [7.1, 5.345, 5.82], [7.702, 2.66, 6.865], [7.386, 6.855, 8.323], [2.984, 9.692, 9.94], [7.171, 6.848, 5.139], [1.558, 3.786, 10.073], [4.864, 5.839, 9.369], [4.145, 2.335, 11.3], [7.98, 3.374, 10.621], [4.426, 10.297, 9.607], [8.009, 6.535, 11.279], [6.993, 9.419, 11.033], [1.708, 10.411, 6.422], [7.702, 8.119, 7.356], [9.097, 1.572, 5.049], [5.647, 5.454, 15.107], [1.687, 7.726, 11.685], [4.488, 10.1, 8.019], [6.295, 1.896, 7.162], [0.545, 9.547, 10.227], [3.664, 1.585, 12.625], [5.653, 8.899, 5.845], [4.717, 10.113, 6.41], [10.487, 3.394, 6.352], [5.515, 3.091, 11.777], [2.212, 6.715, 10.518], [3.827, 6.398, 10.485], [4.67, 5.949, 23.951], [1.09, 5.896, 20.333], [10.37, 5.884, 18.737], [6.108, 9.452, 22.424], [10.473, 2.463, 18.572], [1.071, 7.98, 14.241], [1.176, 7.463, 18.313], [5.179, 2.431, 18.701], [2.601, 7.736, 19.796], [6.441, 9.478, 20.224], [6.399, 2.49, 20.327], [6.343, 5.829, 20.188], [2.228, 5.951, 23.899], [0.858, 2.452, 22.419], [9.92, 9.451, 23.95], [4.994, 0.702, 22.133], [3.893, 7.635, 18.2], [5.071, 6.045, 18.517], [1.261, 0.755, 18.284], [10.243, 7.702, 22.136], [7.783, 7.756, 19.881], [4.995, 7.7, 22.137], [3.709, 2.483, 20.144], [10.244, 4.202, 22.135], [10.408, 9.459, 18.616], [2.228, 2.452, 23.892], [6.547, 7.627, 18.339], [8.774, 4.2, 23.528], [6.111, 2.451, 22.429], [7.757, 4.166, 19.791], [9.92, 5.951, 23.95], [7.809, 0.685, 19.796], [3.645, 9.499, 19.897], [4.994, 4.2, 22.136], [2.27, 0.699, 21.937], [7.743, 1.824, 14.836], [0.859, 5.952, 22.424], [2.228, 9.455, 23.897], [3.522, 4.199, 23.525], [7.479, 2.454, 23.906], [7.522, 4.197, 21.944], [3.922, 0.957, 18.099], [2.574, 4.203, 19.875], [1.134, 7.388, 16.064], [7.522, 0.707, 21.944], [1.156, 2.465, 20.256], [7.521, 7.701, 21.943], [4.669, 9.45, 23.948], [3.522, 0.7, 23.522], [8.936, 9.442, 20.058], [6.108, 5.95, 22.426], [9.192, 4.234, 18.086], [3.523, 7.7, 23.526], [7.479, 9.455, 23.897], [1.144, 9.416, 20.218], [2.272, 4.203, 21.938], [9.15, 7.674, 18.212], [8.773, 7.701, 23.526], [9.922, 2.45, 23.948], [10.243, 0.701, 22.132], [8.886, 5.91, 20.075], [3.972, 4.136, 18.139], [4.669, 2.449, 23.951], [6.614, 3.858, 18.079], [9.791, 6.72, 15.739], [2.634, 0.722, 19.789], [7.479, 5.952, 23.899], [2.582, 0.977, 14.88], [8.92, 2.486, 19.97], [2.271, 7.701, 21.942], [0.859, 9.451, 22.423], [8.774, 0.701, 23.527], [5.192, 9.526, 18.156], [8.03, 8.518, 14.465], [5.978, 8.993, 15.999], [6.532, 0.913, 18.257], [4.185, 9.698, 13.708], [7.978, 3.37, 16.236], [2.189, 5.769, 16.019], [7.615, 7.325, 16.387], [4.611, 4.233, 15.057], [0.39, 2.567, 16.494], [1.83, 10.266, 12.566], [9.69, 7.616, 13.71], [8.535, 0.563, 13.59], [9.336, 6.411, 12.171], [9.293, 0.684, 18.229], [1.249, 4.254, 18.344], [3.624, 5.935, 20.042], [0.663, 9.314, 16.708], [5.88, 8.734, 14.067], [0.947, 0.692, 15.975], [2.785, 3.877, 16.218], [7.281, 5.098, 15.199]]}, "structure_after_r2SCAN": {"cell_angstrom": [10.5, 10.5, 29.0], "elements": "Si O O O O O O O O O Si O Si O O Si Si Si O O O O Si O O O O O Si O O Si O O O Si Si O O O O O O O O Si O Si O O Si Si Si O Si Si Si Si O O Si O O Si O O O Si O O Si O O O Hf Hf Hf O O Hf Hf O O O O Hf O O O Hf O O Hf O O O Hf O O Hf Hf Hf O Hf O O O O Hf O Hf O O O Hf Hf O O O O Hf O Hf O Hf O O O O Hf O O O O O O O Hf O O O O Hf Hf Gd O O O O Gd O Gd O O O Zr Zr O O O O O Zr Zr Gd O", "tags": "1011111110001011000010010010010011111100010010001011111110001100110001112112111111112222111212121212212112212222211121222121221212221121112112221111111111111111111111", "positions_angstrom": [[6.599, 4.02, 11.068], [1.604, 3.578, 8.459], [9.2, 1.53, 9.381], [2.876, 3.142, 10.781], [7.05, 5.368, 11.824], [8.044, 9.79, 9.823], [9.304, 1.465, 12.111], [5.891, 4.569, 9.732], [5.536, 9.432, 10.422], [5.848, 6.997, 8.822], [1.526, 3.075, 6.926], [8.261, 9.441, 5.195], [9.301, 2.336, 10.771], [1.726, 1.472, 6.861], [7.252, 7.875, 11.593], [1.017, 9.141, 11.805], [8.939, 3.014, 5.841], [4.393, 4.19, 6.868], [9.164, 0.213, 7.318], [5.529, 4.785, 5.81], [4.596, 1.34, 10.101], [5.599, 0.946, 6.023], [9.341, 0.075, 5.7], [10.054, 9.116, 12.512], [7.541, 5.536, 7.379], [2.897, 3.779, 6.262], [5.8, 5.851, 16.658], [0.413, 10.182, 5.438], [8.28, 0.438, 8.638], [2.005, 7.459, 9.121], [4.138, 5.215, 8.101], [7.196, 8.347, 5.827], [1.487, 5.302, 10.498], [7.011, 10.119, 12.5], [10.271, 0.032, 14.743], [3.196, 0.235, 13.497], [1.76, 9.056, 9.19], [5.801, 6.598, 14.222], [1.435, 9.415, 7.678], [3.192, 10.084, 5.79], [8.231, 4.339, 5.138], [0.195, 3.136, 10.695], [5.116, 2.912, 7.564], [6.744, 0.899, 8.353], [8.316, 6.59, 9.633], [7.1, 5.345, 5.82], [7.702, 2.66, 6.865], [7.386, 6.855, 8.323], [3.012, 9.755, 9.943], [7.171, 6.848, 5.139], [1.544, 3.749, 10.076], [4.914, 5.795, 9.362], [4.149, 2.3, 11.328], [7.952, 3.234, 10.76], [4.476, 10.313, 9.609], [8.061, 6.504, 11.252], [7.023, 9.389, 11.032], [1.708, 10.411, 6.422], [7.702, 8.119, 7.356], [9.097, 1.572, 5.049], [5.86, 5.224, 15.143], [1.785, 7.669, 11.683], [4.488, 10.1, 8.019], [6.295, 1.896, 7.162], [0.614, 9.494, 10.251], [3.77, 1.476, 12.647], [5.653, 8.899, 5.845], [4.717, 10.113, 6.41], [10.487, 3.394, 6.352], [5.436, 3.18, 11.802], [2.305, 6.671, 10.505], [3.908, 6.314, 10.524], [5.009, 5.662, 24.003], [1.432, 5.622, 20.387], [10.687, 5.61, 18.835], [6.448, 9.165, 22.476], [10.727, 2.187, 18.685], [1.242, 7.734, 14.257], [1.469, 7.215, 18.369], [5.496, 2.165, 18.777], [2.899, 7.45, 19.848], [6.759, 9.19, 20.293], [6.709, 2.225, 20.395], [6.672, 5.548, 20.252], [2.567, 5.664, 23.952], [1.197, 2.164, 22.471], [10.26, 9.164, 24.003], [5.333, 0.415, 22.185], [4.193, 7.33, 18.29], [5.375, 5.757, 18.6], [1.548, 0.533, 18.307], [10.582, 7.414, 22.188], [8.102, 7.458, 19.936], [5.334, 7.413, 22.189], [4.024, 2.211, 20.211], [10.583, 3.915, 22.187], [10.703, 9.157, 18.698], [2.567, 2.164, 23.944], [6.846, 7.33, 18.403], [9.114, 3.912, 23.58], [6.451, 2.164, 22.481], [8.069, 3.905, 19.863], [10.26, 5.663, 24.002], [8.116, 0.39, 19.873], [3.91, 9.233, 19.946], [5.333, 3.912, 22.188], [2.609, 0.411, 21.989], [7.929, 1.562, 14.894], [1.198, 5.664, 22.477], [2.567, 9.167, 23.949], [3.861, 3.911, 23.577], [7.818, 2.166, 23.959], [7.861, 3.909, 21.996], [4.212, 0.714, 18.183], [2.897, 3.914, 19.937], [1.214, 7.153, 16.075], [7.861, 0.419, 21.996], [1.472, 2.168, 20.333], [7.86, 7.413, 21.995], [5.008, 9.163, 24.0], [3.861, 0.412, 23.574], [9.239, 9.133, 20.122], [6.448, 5.662, 22.478], [9.5, 3.997, 18.245], [3.862, 7.412, 23.578], [7.818, 9.167, 23.949], [1.449, 9.152, 20.276], [2.611, 3.915, 21.99], [9.469, 7.37, 18.27], [9.112, 7.413, 23.579], [10.262, 2.162, 24.0], [10.582, 0.413, 22.185], [9.216, 5.653, 20.175], [4.278, 3.872, 18.209], [5.009, 2.161, 24.003], [6.93, 3.585, 18.15], [9.885, 6.544, 15.65], [2.921, 0.47, 19.832], [7.818, 5.665, 23.951], [2.669, 0.892, 14.925], [9.21, 2.204, 20.05], [2.61, 7.413, 21.994], [1.198, 9.164, 22.475], [9.114, 0.413, 23.579], [5.467, 9.259, 18.245], [8.174, 8.429, 14.405], [6.135, 8.768, 16.03], [6.84, 0.649, 18.354], [4.311, 9.597, 13.775], [8.364, 3.13, 16.26], [2.19, 5.486, 16.116], [7.772, 7.114, 16.365], [4.748, 4.082, 15.051], [0.31, 2.294, 16.574], [1.954, 10.157, 12.626], [9.84, 7.474, 13.689], [8.695, 0.335, 13.6], [9.407, 6.349, 12.111], [9.588, 0.376, 18.351], [1.554, 3.917, 18.421], [3.942, 5.646, 20.107], [0.858, 9.066, 16.751], [6.015, 8.586, 14.094], [1.053, 0.471, 16.046], [3.007, 3.628, 16.283], [7.475, 4.821, 15.206]]}, "run_times": ["melt and quench of 2 cells with the learned potential PET-MAD, 64 runs (166 atoms): 2,068 to 4,930 s each on 4 vCPUs (AMD EPYC, Intel Xeon).", "r²SCAN relaxation in VASP, 128 runs (166 atoms): 1,004 to 11,550 s each on 16 vCPUs (AMD EPYC, Intel Xeon).", "HSE06 single point in VASP, 4 runs (166 atoms): 1,607 to 2,056 s each on 16 vCPUs (AMD EPYC, Intel Xeon)."]}